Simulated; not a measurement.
{"formula": "Y3InO6", "space_group": "Cmc2_1", "property": "lattice thermal conductivity", "of": {"temperature_K": 300}, "method": {"name": "the phonons' Boltzmann equation with three-phonon, four-phonon and isotope scattering, and wave-like tunnelling between branches, on forces from r²SCAN", "program": "The DFT code, phono3py 4.13 and FourPhonon 1.3, with our own scripts for the force constants", "known_error": "In our test of r²SCAN near 300 K on 44 crystals that are bonded in three dimensions, it lay typically 13% above single crystals' measured values and 50% above polycrystals', and one in ten was off by a factor of 2."}, "notes": ["The crystal is taken as perfectly ordered, and any mixing of its elements on one kind of site, as in a solid solution, would usually lower the conductivity, and greatly if their masses differ widely.", "The conductivity is a mean over directions, for the perfect lattice as it is at 0 K, whether or not that survives to this temperature.", "The force constants were fitted to the forces in 70 randomly displaced supercells, with Born charges found by perturbation theory with r²SCAN.", "The strongest bonds set the cubic forces' share, which says little of a loosely held atom.", "The carriers' medians are weighted by the heat that each mode carries, and that of the free path needn't be the product of the other two. These medians follow whichever modes still carry the heat, so more scattering can raise them.", "Branches are counted from the lowest at each wavevector.", "The phonons' mesh has 450 wavevectors, and a listed mode's share of the heat is that of all its equivalent wavevectors together. The modes nearest Γ also stand for the longer waves that the mesh misses, so their shares, and those of the lowest frequencies, depend on the mesh.", "Tunnelling between branches is in the conductivity, and is left out of the shares of the heat and of the medians.", "An element's sites are numbered in the order in which the structure lists them.", "Wavevectors q are in the reciprocal axes of the conventional cell.", "The remaining notes are on the crystal's structure and ground state.", "The gap in r²SCAN is typically 20 to 30% too narrow, by our tests."], "values": {"conductivity_W_per_m_K": 3.6, "conductivity_by_axis_W_per_m_K": {"a": 3.0, "b": 3.1, "c": 4.7}, "isotopically_pure_conductivity_W_per_m_K": 3.6, "conductivity_in_100_nm_grains_W_per_m_K": 2.8, "conductivity_by_axis_within_one_100_nm_grain_W_per_m_K": {"a": 2.5, "b": 2.4, "c": 3.5}, "frequency_below_which_heat_is_carried_in_100_nm_grains_cm-1": {"50%": 81, "90%": 251}, "percent_of_heat_by_the_lowest_three_branches_in_100_nm_grains": 47, "lattice_thermal_diffusivity_mm2_per_s": 1.5, "isochoric_heat_capacity_MJ_per_m3_K": 2.43, "heat_carriers": {"median_free_path_nm": 19, "median_speed_km_per_s": 2.7, "median_lifetime_ps": 6.6, "percent_of_heat_capacity_that_carries_half_the_heat": 0.94}, "frequency_below_which_heat_is_carried_cm-1": {"50%": 64, "90%": 203}, "percent_of_heat_by_frequency_cm-1": {"0 to 50": 35, "50 to 100": 34, "100 to 150": 15, "150 to 200": 6, "200 to 250": 3, "250 to 300": 2, "300 to 350": 1, "over 350": 4}, "percent_of_heat_by_branch": {"1": 16, "2": 26, "3": 15, "4": 7, "5": 9, "6": 3, "7 to 60": 25}, "modes_that_carry_the_most_heat": [{"branch": 2, "at": "q = (0, 1/5, 1/9)", "equivalent_wavevectors": 4, "frequency_cm-1": 35, "speed_km_per_s": 3.9, "lifetime_ps": 34, "percent_of_heat": 3.3}, {"branch": 3, "at": "q = (0, 0, 1/9)", "equivalent_wavevectors": 2, "frequency_cm-1": 49, "speed_km_per_s": 6.6, "lifetime_ps": 19, "percent_of_heat": 3.2}, {"branch": 2, "at": "q = (0, 1/5, 0)", "equivalent_wavevectors": 2, "frequency_cm-1": 18, "speed_km_per_s": 3.0, "lifetime_ps": 83, "percent_of_heat": 2.6}, {"branch": 2, "at": "q = (1/5, 1/5, 1/9)", "equivalent_wavevectors": 8, "frequency_cm-1": 43, "speed_km_per_s": 3.5, "lifetime_ps": 17, "percent_of_heat": 2.5}, {"branch": 3, "at": "q = (0, 1/5, 1/9)", "equivalent_wavevectors": 4, "frequency_cm-1": 53, "speed_km_per_s": 5.5, "lifetime_ps": 11, "percent_of_heat": 2.1}, {"branch": 2, "at": "q = (0, 0, 1/9)", "equivalent_wavevectors": 2, "frequency_cm-1": 19, "speed_km_per_s": 2.9, "lifetime_ps": 64, "percent_of_heat": 2.1}, {"branch": 4, "at": "q = (1/5, 0, 1/9)", "equivalent_wavevectors": 4, "frequency_cm-1": 63, "speed_km_per_s": 5.7, "lifetime_ps": 7.9, "percent_of_heat": 1.8}, {"branch": 2, "at": "q = (1/5, 0, 1/9)", "equivalent_wavevectors": 4, "frequency_cm-1": 39, "speed_km_per_s": 3.5, "lifetime_ps": 21, "percent_of_heat": 1.8}], "heat_capacity_weighted_anharmonic_linewidth_percent_of_frequency": 2.2, "cubic_forces_at_classical_thermal_displacements_percent_of_harmonic": 16, "four_phonon_percent_of_heat_carrying_phonons_scattering": 9, "tunnelling_percent_of_conductivity": 13}, "structure": {"cell": {"a": 8.9, "b": 11.124, "c": 5.56}, "sites": [["Y", "4a", 0, 0.1009, 0], ["Y", "8b", 0.1969, 0.3927, 0.0539], ["In", "4a", 0, 0.3209, 0.5692], ["O", "4a", 0, 0.2806, 0.2146], ["O", "4a", 0, 0.4756, 0.7862], ["O", "8b", 0.1608, 0.0187, 0.2756], ["O", "8b", 0.1637, 0.2349, 0.7743]], "relaxed_in": "r²SCAN", "starting_structure": "a calculated one from the Alexandria database"}, "ground_state": {"method": "r²SCAN", "program": "dft", "energy_above_hull_meV_per_atom": 57, "magnetic_order": "none"}, "notes_on_the_results": {"notes": ["The conductivity would be 9% higher without four-phonon scattering, and 1% lower in the relaxation-time approximation.", "Our own correction for the longest sound waves, which phono3py's mesh samples poorly, gives 11% of the conductivity.", "The grains' walls are taken to scatter every phonon. The conductivity in grains includes 0.46 W/(m K) of tunnelling, which was calculated again with the walls' scattering added to the modes' widths. The values by axis within one grain include tunnelling.", "Tunnelling isn't calculated again for the mean values without four-phonon scattering and with one isotope of each element, but is held at 0.46 W/(m K).", "By the fitted force constants, the lowest optical mode at Γ is 48 cm⁻¹, moving the atoms mostly along b, with 70% of its kinetic energy on In, 17% on O (13% on O2) and 12% on Y (12% on Y2); and the lowest mode of the waves that double the cell, at q = (1/2, 1/2, 0), is 45 cm⁻¹, with 61% of its kinetic energy on In, 23% on Y (18% on Y2) and 16% on O. A mode can be low because its atoms are heavy, so these shares needn't show which atom is held most loosely.", "A separate calculation of its harmonic spectrum, by frozen waves, found no imaginary mode at its own wavevectors.", "The remaining notes are on the crystal's structure and ground state.", "Another structure of this formula, one built by analogy in space group R-3, lies 49 meV per atom below the crystal."]}, "run_times": {"this_property": ["Drawing of randomly displaced supercells: 2 s on 4 vCPUs (AMD EPYC).", "r²SCAN single point, 68 runs: from 8 s (100 atoms, 2 k-points) to 27 s (100 atoms, 2×2×2 k-mesh) on 16 vCPUs (AMD EPYC), summing to 15 min.", "r²SCAN single point, 6 runs (60 atoms, 4 k-points): 15 to 23 s each on 4 vCPUs (AMD EPYC), summing to 2.0 min.", "r²SCAN DFPT permittivity and Born charges with their ground state (20 atoms, 36 k-points, further k-points of its own for the field's response): 20 s on 16 vCPUs (AMD EPYC).", "phono3py and FourPhonon, phonon Boltzmann transport with three-phonon scattering and randomly sampled four-phonon processes, after a fit of force constants to given forces (20 atoms, 450 three-phonon q-points): 7.3 min on 16 vCPUs (AMD EPYC).", "Together these used 6.1 vCPU-hours."]}}